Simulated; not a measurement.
{"formula": "MnGa2AsO8", "space_group": "Cmmm", "property": "plasma frequency and Fermi velocity", "method": {"name": "r²SCAN+U (U = 1.7 eV on Mn)", "program": "The DFT code and BoltzTraP2 26.3.1", "known_error": "In our tests on 28 metals, its plasma frequencies missed the measured ones by 13% in the median and were mostly too high, most of all in the magnets Fe and FeSn, at 1.7 and 2.6 times the measured."}, "notes": ["BoltzTraP2 interpolated the bands from 292 irreducible k-points. The sums over the Fermi surface are at 300 K, without spin–orbit coupling. The plasma frequency is Drude's, unscreened. All electrons are taken to have one mean free path λ, which isn't calculated. Correlations that make electrons heavier are left out.", "These figures depend on the U, and this method can leave a real Mott insulator metallic.", "These are the figures of the magnetic order that is given, and can change much with that order.", "The remaining notes are on the crystal's structure and ground state.", "r²SCAN+U can choose the wrong magnetic order, or give one to a crystal that really has none."], "caution": "The crystal's structure or ground state is in some doubt; see the notes after the results.", "structure": {"cell": {"a": 6.196, "b": 6.443, "c": 5.8}, "sites": [["Mn", "2a", 0, 0, 0], ["Ga", "4l", 0, 0.5, 0.2511], ["As", "2d", 0, 0, 0.5], ["O", "4g", 0.2987, 0, 0], ["O", "4h", 0.2936, 0, 0.5], ["O", "8n", 0, 0.1857, 0.2581]], "relaxed_in": "r²SCAN+U (U = 1.7 eV on Mn)", "starting_structure": "a calculated one from the Alexandria database"}, "values": {"plasma_frequency_eV": 1.55, "rms_fermi_velocity_1e5_m_per_s": 1.61, "resistivity_times_mean_free_path_1e-16_ohm_m2": 34.8, "lowest_plasma_frequency_eV": 1.28, "highest_plasma_frequency_eV": 1.98, "resistivity_times_mean_free_path_along_best_axis_1e-16_ohm_m2": 22.2, "resistivity_times_mean_free_path_along_worst_axis_1e-16_ohm_m2": 51.1, "spin_polarisation_of_current_percent": 34}, "ground_state": {"method": "r²SCAN+U", "program": "dft", "energy_above_hull_meV_per_atom": 93, "magnetic_order": "ferromagnetic"}, "notes_on_the_results": {"notes": ["The plasma frequency is 1.98 eV along a, 1.30 along c and 1.28 along b, with a root mean square of 1.55.", "The resistivity times λ is 22.2 × 10⁻¹⁶ Ω m² along a, 46.1 along c and 51.1 along b, with a harmonic mean of 34.8.", "The mean plasma frequency is 1.27 eV for the majority spin and 0.89 eV for the minority spin, which add in squares. In these sums the two spins have 0.27 and 0.08 states per eV and atom, with root-mean-square velocities of 1.50 and 1.92 × 10⁵ m/s. With one relaxation time, the current's spin polarisation is 34%, in favour of the majority spin.", "The remaining notes are on the crystal's structure and ground state.", "The ground state's Fermi level lies about 0.6 eV below a gap of about 1.5 eV, with 1 hole between them for every 12 atoms.", "The crystal comes out as a metal with its U, which suits insulators: a U favours moments, and an order of charges or orbitals that would open a gap can be missed."]}, "run_times": {"this_property": ["r²SCAN+U single point with band energies, 3 runs (12 atoms, 768 k-points, spin-polarised): from 20 s (bands at 292 k-points) to 22 s (bands at 320 k-points) on 16 vCPUs (AMD EPYC), summing to 63 s.", "BoltzTraP2, band interpolation and Boltzmann transport, 2 runs (12 atoms, 8 bands): 6 s (123 irreducible k-points) and 6 s (292 irreducible k-points) on 4 vCPUs (Intel Xeon).", "Together these used 18 vCPU-minutes."]}}